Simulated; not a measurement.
{"formula": "Ni2RuCu", "space_group": "P4/mmm", "property": "optical response and colour of a metal", "method": {"name": "r²SCAN", "program": "dft", "known_error": "In our tests on 21 metals, its reflectance near 633 nm missed the measured one by 4 percentage points in the median, but by 19 to 28 in copper, TiN and AuAl₂, and in an earlier test by 38 in VN."}, "notes": ["The spectrum is that of independent particles, without local fields or spin–orbit coupling. The free electrons' damping isn't calculated, but taken as 0.1 eV. The transitions between bands are smeared by 0.1 eV, and their lifetimes, which would smooth peaks and dips, are left out.", "A reflectance is a flat surface's at normal incidence, and the colour is that of its mirror reflection in daylight. They and ε are means over polarisations. The film is free-standing and has that mean ε, and the sunlight is AM1.5G. The sphere is far smaller than the wavelength, and a value for a range is a mean over photon energy.", "r²SCAN puts the filled d bands of Cu too high, so any transitions from them begin too low, in a true metal by some tenths of an eV. These are the figures of the magnetic order that is given, and can change much with that order. The plasma energy and colour can be far off if the moments are false.", "The lowest plasmon is taken as the first energy at which ε₁ rises through zero with an ε₂ under 2, or under 5 if that zero is sharp."], "caution": "The crystal's structure or ground state is in some doubt; see the notes after the results.", "values": {"unscreened_plasma_energy_of_free_electrons_eV": 5.61, "least_unscreened_plasma_energy_over_polarisations_eV": 4.39, "polarisation_of_plasmon_and_onset": "across c", "lowest_plasmon_eV": null, "interband_onset_eV": null, "reflectance_percent": {"450 nm": 68, "550 nm": 75, "633 nm": 76, "650 nm": 76}, "permittivity_at_633_nm": {"ε1": -24, "ε2": 32}, "interband_ε2": {"0.5 eV": 131, "0.75 eV": 101, "1 eV": 73, "1.25 eV": 58, "1.5 eV": 53, "2 eV": 30, "3 eV": 16, "5 eV": 5.2}, "plasmonic_quality_−ε1/ε2_at_633_nm": 0.75, "colour_CIELAB": {"L*": 89, "a*": -1, "b*": 5, "C*": 5}, "sunlight_absorbed_by_an_opaque_piece_percent": 25, "daylight_through_a_10_nm_film_percent": 14, "width_of_hyperbolic_range_eV": 0.0, "absorption_of_a_small_sphere_in_water_um2_per_um3": {"400 to 700 nm": 10, "700 to 1350 nm": 2.3}, "mean_interband_ε2_from_800_to_2500_nm": 79}, "structure": {"cell": {"a": 2.563, "c": 7.02}, "sites": [["Ni", "2g", 0, 0, 0.2549], ["Ru", "1c", 0.5, 0.5, 0], ["Cu", "1d", 0.5, 0.5, 0.5]], "relaxed_in": "r²SCAN", "starting_structure": "a calculated one from the Alexandria database"}, "ground_state": {"method": "r²SCAN", "program": "dft", "energy_above_hull_meV_per_atom": 101, "magnetic_order": "ferromagnetic", "kind_of_order_is_decided_in_this_method": false}, "notes_on_the_results": {"notes": ["The free electrons' plasma energy is 5.61 eV (6.1 across c and 4.4 along c). The plasmon is given for light polarised across c, where the crystal conducts best. That polarisation's ε₁ first rises through zero at 10.34 eV, but with an ε₂ of 2.3 that is too damped to count as a plasmon. With such a loss a zero counts only if its width is under a fifth of its energy, and this one's width is more than that energy. That polarisation has no plasmon up to 24 eV.", "For light polarised across c, the ε₂ of the transitions between bands is already over 1 at 0.3 eV, the lowest energy that is looked at, so no onset is given.", "At 633 nm, depending on the polarisation, it reflects 78% across c and 71% along c, a contrast of 7 points.", "The absorption of a small sphere of it in water has no strong, clear peak between 0.5 and 5 eV, but rises to 104 μm² per μm³ by 5 eV. The sphere's plasmon needs ε₁ near −3.5 and a small ε₂.", "The remaining notes are on the crystal's structure and ground state.", "The magnetic order is undecided, since the lowest states are too close to rank with confidence. DFT often gives a metal weak moments that the real one lacks, so this one's may not be real.", "The ground state leaves out spin–orbit coupling, which is strong on Ru, and can change or remove the moments, and with them the order and any gap."]}, "run_times": {"this_property": ["r²SCAN single point with independent-particle optics (4 atoms, 4,704 k-points, 1,176-point k-mesh for the optics, 69 bands, k·p interpolation between the k-points, spin-polarised): 2.6 min on 4 vCPUs (Intel Xeon)."]}}